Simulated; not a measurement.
{"formula": "La3BiSn4O14", "space_group": "R-3m", "property": "relaxed structure and formation energy", "method": {"name": "r²SCAN", "program": "dft", "known_error": "On oxides and halides in our tests, it missed measured formation enthalpies by 0.07 eV per atom and volumes by 1% on average. Its competing phases and elements may have used any of our builds. Put on one zero, their energies agreed within 0.13 meV per atom in nine of ten, but about one magnetic run in fifty ended in another state."}, "notes": ["The values with spin–orbit coupling rest on a further run, with no atom moved. All the others leave it out. In our tests on four compounds of Pb, formation energies lay 0.12 eV per atom below measured enthalpies on average without the coupling, and 0.03 below with it.", "The hull is built from a list of measured and predicted phases of these elements, in the same method. Most of those were relaxed by a learned potential and then loosely by DFT, which in a few left the potential's cell as it was.", "Without spin–orbit coupling, which lowers free atoms of Tl, Pb, Bi and Po, the cohesive energy is too high.", "A label such as Sn1 counts that element's sites, in the structure's order.", "Our list of phases has no other structure of this formula, so none was compared."], "caution": "Some of these results are doubtful; see the notes after them.", "structure": {"cell": {"a": 7.58, "c": 18.472}, "sites": [["La", "9d", 0.5, 0, 0.5], ["Bi", "3a", 0, 0, 0], ["Sn", "3b", 0, 0, 0.5], ["Sn", "9e", 0.5, 0, 0], ["O", "6c", 0, 0, 0.1237], ["O", "18h", 0.1369, 0.8631, 0.4435], ["O", "18h", 0.1366, 0.8634, 0.6931]], "relaxed_in": "r²SCAN", "before_relaxation": {"source": "a guess, made by putting other elements into another crystal's structure, and relaxing or resizing it with learned potentials", "space_group": "R-3m", "cell": {"a": 7.577, "c": 18.444}, "sites": [["La", "9d", 0.5, 0, 0.5], ["Bi", "3a", 0, 0, 0], ["Sn", "3b", 0, 0, 0.5], ["Sn", "9e", 0.5, 0, 0], ["O", "6c", 0, 0, 0.1253], ["O", "18h", 0.1364, 0.8636, 0.4434], ["O", "18h", 0.1373, 0.8627, 0.6932]]}}, "values": {"formation_energy_eV_per_atom": -2.516, "energy_above_hull_meV_per_atom": 2, "cohesive_energy_eV_per_atom": 5.56, "band_gap_eV": 3.8, "gap_is_direct": true, "least_direct_gap_eV": 3.8, "density_g_per_cm3": 7.18, "volume_Å3_per_atom": 13.92, "magnetic_order": "none", "formation_energy_with_spin_orbit_eV_per_atom": -2.489, "band_gap_with_spin_orbit_eV": 3.77, "least_direct_gap_with_spin_orbit_eV": 3.8, "dimensions_of_bonding": 3, "is_polar": false, "nearest_neighbours_Å": {"Sn–O": 2.07, "Bi–O": 2.29, "La–O": 2.33}, "neighbours": {"La": "8 O (2 at 2.33 and 6 at 2.62 Å, the nearest two 180° apart)", "Bi": "8 O (2 at 2.29 and 6 at 2.63 Å, the nearest two 180° apart)", "Sn1 and Sn2": "6 O at 2.07 to 2.08 Å [SnO₆ octahedron, angles 83 to 97°]", "O1": "1 Bi at 2.29 Å and 3 La at 2.33 Å", "O2": "2 Sn at 2.07 and 2.08 Å (131° apart) and 2 La at 2.62 Å", "O3": "2 Sn at 2.08 Å (132° apart), 1 La at 2.62 Å and 1 Bi at 2.63 Å"}, "shortest_distances_of_other_pairs_Å": {"La–Bi": 3.78, "La–Sn": 3.78, "Sn–Sn": 3.78, "La–La": 3.79, "Bi–Sn": 3.79}, "lowest_mixture_of_other_formulas": [{"formula": "La2Sn2O7", "space_group": "Fd-3m", "share_of_atoms": 0.75, "formation_energy_eV_per_atom": -2.813, "structure_is_from": "the Materials Project"}, {"formula": "Bi2Sn2O7", "space_group": "Cc", "share_of_atoms": 0.25, "formation_energy_eV_per_atom": -1.634, "structure_is_from": "OQMD"}], "energy_above_that_mixture_meV_per_atom": 2}, "notes_on_the_results": {"notes": ["A learned potential took the relaxation's first steps, and DFT finished it. Its relaxation looked for no distortion of lower symmetry, except any that an order of spins or orbitals brings. A separate calculation of its harmonic phonons, in the same method, gave an imaginary mode. That may mean that the crystal would distort at 0 K. These values are for the structure as given.", "Through its 8 O, La shares edges with 4 La, 2 Bi and 6 Sn. Through its 8 O, Bi shares edges with 6 La and 6 Sn. Through its 6 O, Sn1 shares edges with 6 La, and corners with 6 Sn (Sn–O–Sn 131°). Through its 6 O, Sn2 shares edges with 4 La and 2 Bi, and corners with 6 Sn (Sn–O–Sn 131 to 132°).", "The formation energy is relative to double hcp La, rhombohedral Bi, grey Sn and O₂ molecules.", "The relaxed crystal is itself among the listed phases, one built by analogy with a form of Y₃BiSn₄O₁₄.", "No moments survive from a start with parallel spins.", "The band gap is direct, at Γ.", "Without spin–orbit coupling, a wide gap in r²SCAN of an oxide of Bi is typically within about 10% of the measured edge of absorption."]}, "run_times": {"relaxation_and_ground_state": ["The learned potential PET-MAD, first guess at the structure, which DFT may not use (22 atoms): 14 s on 4 vCPUs (AMD EPYC).", "r²SCAN single point, 3 runs (22 atoms): from 13 s (3×3×3 k-mesh) to 16 s (3×3×3 k-mesh, spin-polarised) on 4 vCPUs (AMD EPYC), summing to 43 s.", "r²SCAN relaxation (22 atoms, 3×3×3 k-mesh, 5 steps): 14 s on 4 vCPUs (AMD EPYC).", "r²SCAN single point with band energies (22 atoms, 3×3×3 k-mesh, bands at 32 k-points): 7 s on 16 vCPUs (AMD EPYC).", "r²SCAN single point with band energies, 2 runs (22 atoms, 3×3×3 k-mesh): 21 s (bands at 18 k-points) and 22 s (bands at 15 k-points) on 4 vCPUs (AMD EPYC).", "r²SCAN+SOC single point with band energies (22 atoms, 3×3×3 k-mesh, bands at 8 k-points): 15 s on 16 vCPUs (AMD EPYC).", "Together these used 13 vCPU-minutes."]}}